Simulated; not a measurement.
{"formula": "Sr2Al", "space_group": "C2/m", "property": "orbital make-up of the electronic states", "method": {"name": "r²SCAN, with Löwdin's projections of the states", "program": "our DFT code", "known_error": "In our tests on 61 crystals, our DFT code and VASP agreed within 0.05 eV on a centre and 1 point on a share nine times in ten, but another choice of orbitals often changes a share by 10 to 60% of itself, and typically moves a centre by 0.1 eV, or by 0.3 for an early metal's d and 0.7 for a metal's p."}, "notes": ["Our DFT code projects the states on free atoms' orbitals, made orthogonal by Löwdin's method, and our own script averages over energy, so counts and shares are approximate.", "A shell's centre is the mean energy of the middle 80% of its filled states, over all its element's atoms, and its marks are the means around their 10% and 90% points. Its count includes its share of the bonds, so a formally empty shell has one too.", "Energies are from the Fermi level, and states are counted down to −17 eV. A shell may have gaps between its marks, so its centre is a mean and needn't be a level. Weight in a distant band can pull a mark far out, and the centre too.", "Densities of states are of both spins, and are converged to about 5%, except beside narrow peaks and in dips. Those at the Fermi level are averaged over about 0.1 eV, so beside a steep edge they take in its tail.", "The rest of the states lies in shells that aren't named, such as most elements' outer s, or in no orbital, as between the atoms. Most metals' empty p shells aren't projected on, so their neighbours' counts and shares take in part of that weight.", "The empty d shell of Sr is projected on for the shares, and not for the counts.", "The d shell of Sr is wide enough to take in part of the neighbours' states, so its weight at the Fermi level can be too high."], "values": {"filled_shells": {"Al 3p": {"electrons_per_atom": 3.1, "centre_eV": -1.51, "lower_mark_eV": -4.2, "upper_mark_eV": -0.3}}, "states_at_the_fermi_level_per_eV_per_atom": 0.5, "mean_states_per_eV_per_atom_in_ranges_from_the_fermi_level": {"−1.5 to 0 eV": 0.72, "−0.3 to 0 eV": 0.61, "0 to 0.3 eV": 0.79, "0 to 1.5 eV": 0.96}, "shares_at_the_fermi_level_percent": {"Sr 4d": 61, "Al 3p": 25, "the rest": 15}, "states_at_the_fermi_level_per_eV_per_atom_of_its_element": {"Sr 4d": 0.46, "Al 3p": 0.37}}, "structure": {"cell": {"a": 16.877, "b": 4.523, "c": 6.751, "beta": 101.47}, "sites": [["Sr", "4i", 0.0831, 0, 0.2905], ["Sr", "4i", 0.342, 0, 0.1726], ["Al", "4i", 0.2653, 0, 0.6141]], "relaxed_in": "r²SCAN", "starting_structure": "a calculated one from the Alexandria database"}, "ground_state": {"method": "r²SCAN", "program": "our DFT code", "energy_above_hull_meV_per_atom": null, "magnetic_order": "antiferromagnetic"}, "notes_on_the_results": {"notes": ["Within 1.5 eV of the Fermi level the density of states, per eV and atom and averaged over about 0.1 eV, is highest (1.28) at +0.75 eV. Within 1.5 eV of the Fermi level it is lowest (0.49) at −0.05 eV.", "The remaining notes are on the crystal's structure and ground state.", "Each spin is spread over several atoms or lies between them. The spin density's absolute value adds up to 0.93 μB per formula unit, and the moments within atomic spheres, without their signs, to 0.09. The state that counts as parallel spins has a net moment of 0.20 μB per formula unit, though part of that state's own spin density is opposed, so that its absolute value adds up to 0.78. DFT often gives a metal weak moments that the real one lacks, so this one's may not be real."]}, "run_times": {"this_property": ["Our DFT code, r²SCAN single point with density of states, 4 runs (12 atoms, 144 k-points, 600-point k-mesh for the density of states, spin-polarised): 4.7 to 16 min each on 16 vCPUs (Intel Xeon), summing to 44 min.", "Of these, the runs added for the analysis of the shells (methods run: r²SCAN) used 3.7 vCPU-hours.", "Of these, the runs added for the analysis of the Fermi level (methods run: r²SCAN) used 8.2 vCPU-hours.", "A calculation may also rest on runs that weren't added for it."]}}